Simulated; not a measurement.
{"formula": "Zr3Ge2", "space_group": "P4/mbm", "property": "plasma frequency and Fermi velocity", "method": {"name": "r²SCAN", "program": "The DFT code and BoltzTraP2 26.3.1", "known_error": "In our tests on 28 metals, its plasma frequencies missed the measured ones by 13% in the median and were mostly too high, most of all in the magnets Fe and FeSn, at 1.7 and 2.6 times the measured."}, "notes": ["BoltzTraP2 interpolated the bands from 120 irreducible k-points. The sums over the Fermi surface are at 300 K, without spin–orbit coupling. The plasma frequency is Drude's, unscreened. All electrons are taken to have one mean free path λ, which isn't calculated. Correlations that make electrons heavier are left out."], "structure": {"cell": {"a": 7.212, "c": 3.747}, "sites": [["Zr", "2a", 0, 0, 0], ["Zr", "4h", 0.171, 0.671, 0.5], ["Ge", "4g", 0.3712, 0.8712, 0]], "relaxed_in": "r²SCAN", "starting_structure": "a calculated one from the Alexandria database"}, "values": {"plasma_frequency_eV": 3.36, "rms_fermi_velocity_1e5_m_per_s": 3.3, "resistivity_times_mean_free_path_1e-16_ohm_m2": 14.9, "lowest_plasma_frequency_eV": 3.2, "highest_plasma_frequency_eV": 3.66, "resistivity_times_mean_free_path_along_best_axis_1e-16_ohm_m2": 12.5, "resistivity_times_mean_free_path_along_worst_axis_1e-16_ohm_m2": 16.5}, "ground_state": {"method": "r²SCAN", "program": "dft", "energy_above_hull_meV_per_atom": 0, "magnetic_order": "none"}, "notes_on_the_results": {"notes": ["The plasma frequency is 3.20 eV in the ab plane and 3.66 along c, with a root mean square of 3.36.", "The resistivity times λ is 16.5 × 10⁻¹⁶ Ω m² in the ab plane and 12.5 along c, with a harmonic mean of 14.9."]}, "run_times": {"this_property": ["r²SCAN single point with band energies (10 atoms, 224 k-points, bands at 54 k-points): 12 s on 4 vCPUs (AMD EPYC).", "r²SCAN single point with band energies, 2 runs (10 atoms, 224 k-points): 14 s (bands at 120 k-points) and 20 s (bands at 320 k-points) on 16 vCPUs.", "BoltzTraP2, band interpolation and Boltzmann transport, 2 runs (10 atoms): 4 s (5 bands, 54 irreducible k-points) and 4 s (7 bands, 120 irreducible k-points) on 4 vCPUs (Intel Xeon).", "Together these used 10 vCPU-minutes."]}}